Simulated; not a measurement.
{"formula": "BaZnF4", "space_group": "Cmc2_1", "property": "the elastic constants, and the bulk, shear and Young's moduli", "method": {"name": "small strains, starting from the crystal as relaxed in r²SCAN+D3", "program": "our DFT code", "run_in": "r²SCAN+D3", "as_run": ["Our DFT code strained the relaxed crystal, in r²SCAN+D3."], "by_quantity": ["bulk modulus: r²SCAN+D3, Hill's mean"], "in_general": "The cell is strained slightly along each independent direction, its atoms are relaxed, and the elastic constants are read from the stresses, in the ground state's own method and magnetic order. The moduli are Hill's means for a dense polycrystal at 0 K. They say how a perfect crystal gives at first, and nothing of when it yields or breaks. Our DFT code, VASP or ABINIT gives the forces and stresses, and our own scripts fit the constants to them. Outside our DFT code they also relax the atoms, and they correct VASP's stress for its cutoff."}, "notes": ["Our DFT code strained the relaxed crystal, in r²SCAN+D3."], "structure": {"cell": {"a": 4.209, "b": 14.401, "c": 5.79}, "sites": [["Ba", "4a", 0, 0.1455, 0], ["Zn", "4a", 0, 0.4112, 0.0357], ["F", "4a", 0, 0.0779, 0.5441], ["F", "4a", 0, 0.3007, 0.2407], ["F", "4a", 0, 0.3295, 0.7654], ["F", "4a", 0, 0.4724, 0.3581]], "relaxed_in": "r²SCAN+D3", "starting_structure": "a measured one from the Crystallography Open Database"}, "values": {"bulk_modulus_in_GPa": 62, "shear_modulus_in_GPa": 28, "Young's_modulus_in_GPa": 73}, "notes_on_the_results": {"notes": ["Elastic constants in GPa (atoms relaxed under strains of about 1%, x along a and y in the plane of a and b): C₁₁ = 143, C₁₂ = 44.8, C₁₃ = 67.9, C₂₂ = 77.4, C₂₃ = 34.2, C₃₃ = 86.8, C₄₄ = 20.3, C₅₅ = 44.6, C₆₆ = 30.3.", "A polycrystal, by Hill's mean: bulk modulus 62.3 GPa, shear modulus 28.1 GPa, Young's modulus 73.2 GPa, Poisson's ratio 0.30."]}, "run_times": {"this_calculation": ["Our DFT code, r²SCAN+D3 relaxation in a fixed cell for the elastic constants, 7 runs (12 atoms, 135 k-points): from 9 s (1 step) to 2.2 min (7 steps) on 16 vCPUs, summing to 5.0 min."]}}